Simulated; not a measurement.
{"material": "amorphous SiO₂/largely crystalline HfO₂ with an oxide layer of 75% Ba and 25% Po", "family": "dipole layers between amorphous silica and largely crystalline hafnia", "design": {"dopant": "Ba", "codopant": "Po", "share": 25}, "added_cations_1e14_per_cm2": {"Ba": 5.44, "Po": 1.81}, "method": "Learned potentials made this structure. NEP89 quenched the two films, and PET-MAD relaxed them, and then, with every mass set to 25 u, melted the middle of the stack at 5000 K, held it at 3200 K for 4.5 ps, cooled it to 1400 K in 9 ps and then to 100 K, and relaxed it. r²SCAN at 500 eV (PAW, Γ point, dipole correction) then relaxed it for up to 12 steps, towards 0.12 eV/Å. Atoms tagged 0 stayed where the potentials put them, and those tagged 2 moved as one body. The undoped stacks' and crystalline oxides' values were calculated beforehand in the DFT code, with the same PAW files. A threshold shift is the vacuum step of a blank, which is the same stack with a layer of HfO₂, less this stack's.", "check_against_measurements": "This method missed its check: for six elements, differences between mean shifts were 0.32 V off, where 0.25 was allowed and predicting no change gives 0.44. That supports a large change's direction, and not its size. The other quantities are unchecked. No measured shift was compared for Ba. No measured shift was compared for Po.", "limits": "There is no silicon channel, gate metal or fixed charge, and the layer was put at the interface by hand. The potentials have no explicit long-range electrostatics. PET-MAD's energies favour large dipoles more than r²SCAN's do, so it probably exaggerates differences between layers. The slab's free faces can set its gap. The melt's height is fixed by an assumed volume for each oxide, which the added thickness mostly repeats.", "note": "This is one small glass. Its step scatters from glass to glass by 0.6 to 1.2 V, depending on the layer, so only the mean of many is a prediction. A state's shares are as the DFT code divides it among the atoms, and another division would give other shares.", "zero_of_the_shifts": "The blank only adds HfO₂ to HfO₂, which should shift nothing, yet its vacuum step lies 0.26 ± 0.05 V from that of the stack with no layer, for an unknown cause. So the zero of these shifts is unsure by about that much, and those from the blank were mostly more negative than the measured ones.", "threshold_shift_of_all_cells_V": {"mean": -1.208, "standard_error": 0.083, "cells": 128, "mean_from_the_stack_with_no_layer": -0.944}, "r2SCAN": {"vacuum_step_hafnia_less_silica_eV": -1.345, "slab_gap_eV": 2.995, "highest_filled_state_shares": {"Si": 0.04, "O": 0.95, "Hf": 0.0, "Ba": 0.01, "Po": 0.0}, "lowest_empty_state_shares": {"Si": 0.01, "O": 0.48, "Hf": 0.06, "Ba": 0.02, "Po": 0.44}, "threshold_shift_V": -0.135, "largest_force_left_eV_per_angstrom": 1.12, "dopants": {"Ba": {"effective_coordination_number": 6.18, "oxygen_bond_angstrom": 2.754, "share_of_its_oxygens_on_Si": 0.53, "share_of_its_oxygens_on_Hf": 0.53}, "Po": {"effective_coordination_number": 3.47, "oxygen_bond_angstrom": 2.074, "share_of_its_oxygens_on_Si": 0.17, "share_of_its_oxygens_on_Hf": 0.5}}, "Si_O_Si_bridges": 42, "oxygens_on_one_Si": 12, "O_O_bonds": 0}, "structure_from_the_learned_potentials": {"cell_angstrom": [10.5, 10.5, 30.0], "elements": "Si O Si O O O O O O Si O O Si O O O Si O O O Si O O O Si O O O O O Si O Si Si Si Si Si Si O O O O O Si Si O O O Si O O Si O Si Si O O Si O Si O O O O Si O O O O O Si O O Hf O O O O O O O O Hf Hf O Hf O O Hf O O O O O O O O O Hf Hf Hf Hf Hf Hf Hf O Hf O O O O O Hf Hf Hf Hf O O O Hf O O O Hf O O O Hf O O O O O Hf Hf O O O O Hf O Hf O O O O Ba Ba Ba O Ba O O Po O Ba O O Po O O Ba", "tags": "001010011000010001111111000001010000111000110110110101100110010001101110211221221112112121212112221212111221111211212211222211222212122112121221111111111111111111", "positions_angstrom": [[4.132, 8.754, 6.057], [2.688, 8.373, 5.356], [1.841, 5.722, 14.341], [7.721, 10.191, 6.419], [8.973, 8.596, 12.397], [3.812, 10.216, 6.665], [1.936, 1.716, 6.176], [5.923, 4.479, 13.115], [3.177, 8.614, 12.696], [5.612, 3.394, 6.769], [0.353, 2.418, 8.266], [10.269, 0.332, 6.772], [8.254, 7.881, 8.593], [9.164, 2.45, 10.46], [8.756, 3.938, 8.028], [3.432, 5.638, 8.476], [9.342, 2.672, 8.859], [4.133, 2.934, 10.351], [0.853, 3.968, 11.467], [6.683, 2.684, 10.835], [4.148, 7.977, 11.531], [5.852, 5.036, 10.49], [0.651, 8.497, 17.292], [1.403, 6.263, 10.057], [0.407, 1.832, 6.727], [3.043, 1.366, 8.445], [9.001, 9.326, 8.576], [4.945, 4.82, 6.346], [0.233, 7.231, 5.677], [1.821, 6.003, 12.719], [9.237, 6.753, 6.116], [3.412, 7.841, 10.093], [8.638, 3.799, 6.401], [2.546, 6.866, 9.101], [3.883, 5.871, 6.921], [1.753, 7.31, 6.203], [0.907, 5.531, 11.424], [1.586, 9.481, 16.436], [7.303, 0.19, 10.737], [9.83, 2.774, 5.9], [2.514, 5.866, 6.025], [5.71, 3.415, 8.374], [8.419, 1.456, 12.708], [3.204, 8.436, 14.344], [7.04, 8.724, 6.199], [4.806, 0.444, 9.894], [2.478, 1.044, 11.124], [8.46, 1.379, 8.381], [5.61, 3.519, 9.967], [1.16, 0.527, 16.838], [4.424, 7.41, 6.945], [8.662, 7.24, 11.634], [5.634, 8.903, 5.395], [6.002, 5.639, 11.997], [7.891, 1.652, 11.213], [9.16, 6.843, 7.738], [8.917, 5.226, 5.688], [3.494, 1.416, 9.977], [8.115, 7.383, 10.095], [3.354, 1.25, 6.877], [6.888, 8.104, 7.721], [9.876, 6.149, 11.683], [7.098, 3.296, 6.104], [4.581, 2.198, 6.365], [8.854, 0.055, 7.531], [2.43, 4.222, 14.801], [5.503, 8.861, 11.346], [1.863, 7.658, 7.822], [7.374, 6.453, 12.344], [4.701, 6.596, 12.161], [5.714, 10.478, 11.124], [8.114, 7.74, 5.453], [9.153, 1.571, 24.59], [4.955, 9.655, 16.977], [7.817, 5.122, 21.01], [6.344, 1.569, 24.64], [9.154, 5.074, 24.588], [8.214, 8.613, 20.879], [1.414, 3.32, 22.829], [3.909, 8.57, 24.591], [5.822, 7.128, 19.77], [10.246, 4.896, 20.096], [1.874, 8.674, 19.088], [10.448, 10.318, 24.217], [7.803, 3.563, 18.873], [3.736, 3.284, 20.505], [3.904, 1.576, 24.586], [5.027, 4.749, 19.988], [7.781, 1.571, 23.117], [6.52, 8.508, 16.998], [3.945, 6.819, 22.631], [5.94, 4.973, 17.316], [9.16, 8.572, 24.591], [3.477, 1.647, 16.078], [2.845, 6.879, 18.847], [3.901, 5.074, 24.592], [6.343, 5.069, 24.642], [3.939, 3.327, 22.631], [6.744, 5.291, 19.138], [5.198, 6.82, 24.217], [7.117, 8.551, 18.948], [2.533, 5.071, 23.115], [8.988, 3.368, 20.471], [9.391, 6.656, 20.546], [3.942, 6.608, 20.424], [6.664, 3.321, 22.828], [10.451, 6.82, 24.213], [3.026, 9.015, 17.086], [8.315, 10.177, 18.743], [8.1, 1.539, 21.064], [0.415, 7.621, 19.933], [9.19, 3.319, 22.634], [1.671, 2.491, 15.696], [1.44, 1.505, 18.795], [7.781, 5.071, 23.117], [4.172, 0.112, 20.477], [9.193, 10.319, 22.633], [1.094, 5.071, 24.638], [5.987, 0.887, 16.69], [9.276, 10.493, 20.433], [1.094, 1.569, 24.644], [6.35, 8.572, 24.643], [6.667, 10.319, 22.825], [5.193, 3.321, 24.215], [0.654, 10.242, 19.767], [8.077, 3.977, 15.488], [6.669, 6.822, 22.83], [5.201, 10.319, 24.215], [1.417, 10.321, 22.829], [3.944, 10.317, 22.634], [8.25, 6.747, 18.814], [9.194, 6.822, 22.631], [2.564, 1.579, 20.979], [2.536, 8.572, 23.117], [2.53, 1.571, 23.118], [5.109, 1.818, 20.278], [2.742, 5.052, 21.054], [1.42, 6.822, 22.823], [2.978, 0.12, 18.902], [10.444, 3.319, 24.217], [4.575, 9.056, 14.956], [7.786, 8.571, 23.118], [1.1, 8.569, 24.64], [3.103, 8.601, 20.86], [10.126, 1.953, 19.579], [0.416, 5.775, 15.036], [3.812, 2.683, 12.996], [7.059, 9.712, 13.808], [0.676, 5.694, 17.637], [1.845, 9.316, 14.81], [0.551, 10.463, 12.371], [2.946, 6.89, 14.808], [5.283, 3.37, 15.315], [6.457, 5.056, 15.27], [0.591, 2.959, 17.251], [9.55, 3.763, 13.251], [0.743, 1.838, 14.177], [2.888, 2.979, 18.674], [4.89, 2.607, 17.187], [5.387, 9.676, 19.07], [5.418, 0.665, 12.538], [8.658, 1.842, 17.154]]}, "structure_after_r2SCAN": {"cell_angstrom": [10.5, 10.5, 30.0], "elements": "Si O Si O O O O O O Si O O Si O O O Si O O O Si O O O Si O O O O O Si O Si Si Si Si Si Si O O O O O Si Si O O O Si O O Si O Si Si O O Si O Si O O O O Si O O O O O Si O O Hf O O O O O O O O Hf Hf O Hf O O Hf O O O O O O O O O Hf Hf Hf Hf Hf Hf Hf O Hf O O O O O Hf Hf Hf Hf O O O Hf O O O Hf O O O Hf O O O O O Hf Hf O O O O Hf O Hf O O O O Ba Ba Ba O Ba O O Po O Ba O O Po O O Ba", "tags": "001010011000010001111111000001010000111000110110110101100110010001101110211221221112112121212112221212111221111211212211222211222212122112121221111111111111111111", "positions_angstrom": [[4.132, 8.754, 6.057], [2.688, 8.373, 5.356], [1.915, 5.644, 14.221], [7.721, 10.191, 6.419], [8.636, 8.746, 12.487], [3.812, 10.216, 6.665], [1.936, 1.716, 6.176], [5.809, 4.519, 13.027], [2.938, 8.65, 12.466], [5.612, 3.394, 6.769], [0.353, 2.418, 8.266], [10.269, 0.332, 6.772], [8.254, 7.881, 8.593], [9.125, 2.366, 10.455], [8.756, 3.938, 8.028], [3.432, 5.638, 8.476], [9.342, 2.672, 8.859], [4.095, 3.002, 10.348], [0.314, 4.136, 11.197], [6.657, 2.814, 10.834], [4.087, 8.037, 11.48], [5.756, 5.141, 10.413], [-0.094, 8.875, 16.772], [1.366, 6.366, 10.05], [0.407, 1.832, 6.727], [3.043, 1.366, 8.445], [9.001, 9.326, 8.576], [4.945, 4.82, 6.346], [0.233, 7.231, 5.677], [1.85, 5.763, 12.596], [9.237, 6.753, 6.116], [3.497, 7.837, 9.996], [8.638, 3.799, 6.401], [2.546, 6.866, 9.101], [3.883, 5.871, 6.921], [1.753, 7.31, 6.203], [0.754, 5.626, 11.358], [0.965, 9.818, 16.003], [7.263, 0.273, 10.725], [9.83, 2.774, 5.9], [2.514, 5.866, 6.025], [5.71, 3.415, 8.374], [8.271, 1.605, 12.76], [2.746, 8.654, 14.1], [7.04, 8.724, 6.199], [4.778, 0.503, 9.944], [2.448, 1.16, 11.127], [8.46, 1.379, 8.381], [5.556, 3.595, 9.949], [0.625, 0.891, 16.36], [4.424, 7.41, 6.945], [8.553, 7.392, 11.676], [5.634, 8.903, 5.395], [5.91, 5.695, 11.929], [7.8, 1.73, 11.236], [9.16, 6.843, 7.738], [8.917, 5.226, 5.688], [3.476, 1.487, 9.978], [8.091, 7.431, 10.107], [3.354, 1.25, 6.877], [6.888, 8.104, 7.721], [9.934, 6.542, 11.819], [7.098, 3.296, 6.104], [4.581, 2.198, 6.365], [8.854, 0.055, 7.531], [2.87, 4.412, 14.793], [5.451, 8.922, 11.395], [1.863, 7.658, 7.822], [7.338, 6.415, 12.289], [4.662, 6.699, 12.191], [5.701, 10.519, 11.151], [8.114, 7.74, 5.453], [8.284, 1.888, 24.22], [4.21, 10.044, 16.718], [6.966, 5.426, 20.649], [5.475, 1.886, 24.27], [8.285, 5.39, 24.217], [7.386, 8.935, 20.534], [0.545, 3.637, 22.458], [3.04, 8.886, 24.221], [4.971, 7.434, 19.428], [9.38, 5.188, 19.757], [1.04, 8.976, 18.677], [9.579, 10.635, 23.846], [6.898, 3.849, 18.496], [2.862, 3.612, 20.122], [3.035, 1.893, 24.216], [4.172, 5.064, 19.66], [6.913, 1.888, 22.747], [5.783, 8.872, 16.69], [3.076, 7.136, 22.261], [5.082, 5.372, 17.012], [8.291, 8.889, 24.22], [3.08, 1.916, 15.8], [1.977, 7.169, 18.482], [3.032, 5.39, 24.221], [5.474, 5.386, 24.271], [3.07, 3.644, 22.261], [5.883, 5.642, 18.83], [4.329, 7.137, 23.846], [6.328, 8.869, 18.642], [1.664, 5.388, 22.745], [8.098, 3.654, 20.101], [8.561, 6.959, 20.194], [3.075, 6.92, 20.058], [5.795, 3.637, 22.457], [9.582, 7.137, 23.842], [2.321, 9.29, 16.765], [7.547, 10.474, 18.374], [7.234, 1.845, 20.69], [-0.479, 7.933, 19.448], [8.321, 3.636, 22.263], [1.28, 2.981, 15.529], [0.648, 1.823, 18.473], [6.912, 5.388, 22.746], [3.34, 0.403, 20.127], [8.324, 10.636, 22.262], [0.226, 5.388, 24.268], [5.409, 1.166, 16.778], [8.458, 10.823, 20.057], [0.225, 1.886, 24.274], [5.482, 8.889, 24.272], [5.799, 10.636, 22.454], [4.325, 3.638, 23.844], [-0.173, 10.548, 19.355], [7.859, 5.039, 15.516], [5.8, 7.138, 22.46], [4.332, 10.636, 23.845], [0.548, 10.638, 22.458], [3.075, 10.634, 22.264], [7.413, 7.052, 18.476], [8.325, 7.139, 22.26], [1.666, 1.924, 20.595], [1.668, 8.888, 22.747], [1.661, 1.888, 22.747], [4.231, 2.13, 19.887], [1.863, 5.368, 20.678], [0.551, 7.139, 22.452], [2.179, 0.407, 18.549], [9.575, 3.636, 23.847], [4.017, 9.429, 14.732], [6.917, 8.888, 22.748], [0.232, 8.886, 24.27], [2.213, 8.902, 20.49], [9.285, 2.269, 19.226], [0.465, 5.178, 14.857], [3.833, 2.577, 13.084], [6.86, 9.708, 13.998], [-0.285, 5.976, 17.323], [1.34, 9.539, 14.402], [0.268, 10.965, 12.138], [2.535, 7.134, 14.655], [5.657, 3.33, 15.364], [5.968, 5.388, 15.127], [-0.134, 3.221, 16.943], [9.128, 4.118, 13.144], [0.671, 2.39, 13.866], [2.109, 3.264, 18.272], [4.395, 2.929, 16.988], [4.591, 9.942, 18.837], [5.442, 0.715, 12.565], [7.946, 2.295, 16.726]]}, "run_times": ["melt and quench of 2 cells with the learned potential PET-MAD, 64 runs (162 atoms): 1,970 to 12,846 s each on 4 vCPUs (AMD EPYC, Intel Xeon).", "r²SCAN relaxation, 128 runs (162 atoms): 371 to 2,532 s each on 16 vCPUs (AMD EPYC, Intel Xeon).", "HSE06 single point, 4 runs (162 atoms): 584 to 1,464 s each on 16 vCPUs (AMD EPYC, Intel Xeon)."]}